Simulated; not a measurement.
{"formula": "CoTa2O6", "space_group": "P4_2/mnm", "property": "relaxed structure and ground state", "method": {"name": "BLYP", "program": "dft", "in_general": "The crystal is relaxed with density functional theory in a plane-wave PAW code, using BLYP, a GGA functional, with spin. DFT starts from a learned potential's guess (PET-MAD or PET-OMat) where that lies near the starting structure, and from the starting structure too where the guess goes far. A few collinear magnetic orders are tried wherever a moment survives, and the relaxation keeps the starting symmetry unless such an order lowers it. All this is at 0 K, for perfectly ordered crystals, without zero-point energy, spin–orbit coupling, a Hubbard U or long-range dispersion forces."}, "values": {"volume_Å3_per_atom": 12.03, "density_g_per_cm3": 7.92, "formation_energy_eV_per_atom": -2.53, "band_gap_eV": 0.67, "least_direct_gap_eV": 0.67, "magnetic_order": "antiferromagnetic", "net_spin_moment_μB_per_formula_unit": 0.0, "largest_atomic_spin_moment_μB": 2.49}, "structure": {"cell": {"a": 4.842, "c": 9.238}, "sites": [["Co", "2a", 0, 0, 0], ["Ta", "4e", 0, 0, 0.33], ["O", "4f", 0.312, 0.312, 0], ["O", "8j", 0.2947, 0.2947, 0.323]], "relaxed_in": "BLYP", "starting_structure": "a measured one from the Crystallography Open Database", "before_relaxation": {"space_group": "P4_2/mnm", "cell": {"a": 4.736, "c": 9.171}, "sites": [["Co", "2a", 0, 0, 0], ["Ta", "4e", 0, 0, 0.3304], ["O", "4f", 0.3109, 0.3109, 0], ["O", "8j", 0.2967, 0.2967, 0.3255]]}}, "measured": ["Measured at an unlisted temperature: a = 4.736 Å and c = 9.171 Å (Reimers et al., Journal of Solid State Chemistry 83, 20, 1989; COD 1530640). The relaxed volume is 5.3% larger. In the measured cell, the relaxed fractional coordinates put every atom within 0.03 Å of its measured place."], "notes_on_the_results": {"notes": ["Relaxed CoTa₂O₆: space group P4_2/mnm, 18 atoms in the primitive cell, 12.03 Å³ per atom, 7.92 g/cm³", "Neighbours: Co has 6 O (2 at 2.14 and 4 at 2.16 Å) [CoO₆ octahedron, angles 81 to 99°]. Ta has 6 O (2 at 1.99, 2 at 2.02 and 2 at 2.03 Å) [TaO₆ octahedron, angles 79 to 96°]. O1 has 2 Ta at 2.03 Å and 1 Co at 2.14 Å. O2 has 2 Ta at 1.99 and 2.02 Å and 1 Co at 2.16 Å. The shortest Co–Ta distance is 3.05 Å and Ta–Ta 3.14 Å.", "Formation energy: −2.530 eV per atom, from ferromagnetic hcp Co (space group P6_3/mmc), bcc Ta (space group Im-3m) and O₂ molecules.", "Magnetism: antiferromagnetic, with no net moment. Spins are opposed in half of the Co–Co pairs at 4.84 Å and in half at 5.75 Å. The spins form (100) layers 2.4 Å apart, two up and two down. The moments within atomic spheres, whose radii are about 0.4 of each atom's shortest bond and so grow with it, are Co ±2.49, O1 ±0.04, O2 ±0.04 μB.", "This is the lowest state found from six collinear starts. On the structure relaxed from parallel spins, rougher runs with fewer k-points give the states these energies in meV per Co, by the share of Co–Co pairs that are opposed: this order (half at 4.84 Å and half at 5.75 Å), −6.8; parallel, 0; all at 4.84 Å and half at 5.75 Å, +0.3; none at 4.84 Å and half at 5.75 Å, +1.2. With the full k-points, and relaxed only where that promised a gain, this state lies 6.8 meV per Co below parallel spins. This order promised next to none, so its structure is the one to which the parallel start relaxed. The list leaves out further states, from +2.5 up.", "Band gap (BLYP): 0.67 eV, direct. That is in the zone of the magnetic cell, which is twice as large as the crystal's primitive cell and folds its bands."]}, "run_times": {"this_calculation": ["BLYP single point, 10 runs: from 4 s (18 atoms, 75 k-points, light settings) to 37 s (36 atoms, 32 k-points, spin-polarised, light settings) on 4 vCPUs (AMD EPYC), summing to 2.4 min.", "BLYP single point, 2 runs (36 atoms, 96 k-points, spin-polarised): 16 to 36 s each on 16 vCPUs (AMD EPYC).", "BLYP relaxation (18 atoms, 100 k-points, spin-polarised, 7 steps): 9 s on 16 vCPUs (AMD EPYC).", "BLYP single point with band energies, 2 runs (36 atoms, 96 k-points, spin-polarised): 65 s (bands at 13 k-points) and 92 s (bands at 91 k-points) on 16 vCPUs.", "Together these used 68 vCPU-minutes."]}}